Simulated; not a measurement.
{"series": "The ions of Ru(CO)ₙ(N2), in the gas", "what_changes": "the number of CO ligands, n", "about": "These values are gathered from the members' own records, and the series may have further members that aren't given here. A pair of members is compared in the methods that have both. The methods disagree on it if two put it in opposite orders, each by more than any stated margin, and it's otherwise too close to tell if one is within that margin. Signs are counted likewise. A percentage is null where the mean size is within the margin. Agreement between methods doesn't show that they're right.", "quantities": [{"quantity": "the vertical ionisation energy, in eV", "methods_and_checks": ["Single points in PySCF, in a triple-zeta basis with diffuse functions (quadruple zeta for CCSD(T)), on ωB97X-D3(BJ) structures, with a shared spin–orbit shift and, unless the value is vertical, zero-point energy. A member may never have been made. The check that follows covers only the members that are marked as within it. On 24 measured vertical ionisation energies of transition metals' compounds (d⁰ and d¹⁰ halides and oxides, metallocenes and two carbonyls), ωB97M-V is off by a mean of 0.22 eV (2.3%), which passes the limit of 5% that was set beforehand, as do its trends."], "members": [{"member": "Ru(N2)", "ωB97M-V": 7.15, "PBE0-D3(BJ)": 7.29, "r²SCAN-D4": 7.49, "B2GP-PLYP-D3(BJ)": 7.34, "CCSD(T)": 7.17}, {"member": "Ru(CO)(N2)", "ωB97M-V": 7.48, "PBE0-D3(BJ)": 7.63, "r²SCAN-D4": 7.84, "B2GP-PLYP-D3(BJ)": 7.68, "CCSD(T)": 7.45}, {"member": "Ru(CO)2(N2)", "ωB97M-V": 7.21, "PBE0-D3(BJ)": 7.38, "r²SCAN-D4": 7.52, "B2GP-PLYP-D3(BJ)": 7.69, "CCSD(T)": 7.49}, {"member": "Ru(CO)3(N2)", "ωB97M-V": 7.86, "PBE0-D3(BJ)": 8.08, "r²SCAN-D4": 8.25, "B2GP-PLYP-D3(BJ)": 8.38, "CCSD(T)": 8.12}, {"member": "Ru(CO)4(N2)", "ωB97M-V": 8.22, "PBE0-D3(BJ)": 8.41, "r²SCAN-D4": 8.51, "B2GP-PLYP-D3(BJ)": 8.62}], "agreement": {"margin": 0.05, "all methods": {"on_each_member's_sign": {"agree": 5, "disagree": 0}, "on_each_pair's_order": {"agree": 8, "disagree": 0, "too_close_to_tell": 2}}, "PBE0-D3(BJ) against ωB97M-V": {"on_each_member's_sign": {"agree": 5, "disagree": 0}, "on_each_pair's_order": {"agree": 10, "disagree": 0}, "mean_difference": 0.174, "mean_absolute_difference_as_percent_of_the_mean_size": 2.3, "mean_absolute_difference_in_changes_between_members_as_percent_of_their_mean_size": 7.2}, "r²SCAN-D4 against ωB97M-V": {"on_each_member's_sign": {"agree": 5, "disagree": 0}, "on_each_pair's_order": {"agree": 9, "disagree": 0, "too_close_to_tell": 1}, "mean_difference": 0.338, "mean_absolute_difference_as_percent_of_the_mean_size": 4.5, "mean_absolute_difference_in_changes_between_members_as_percent_of_their_mean_size": 9.0}, "B2GP-PLYP-D3(BJ) against ωB97M-V": {"on_each_member's_sign": {"agree": 5, "disagree": 0}, "on_each_pair's_order": {"agree": 9, "disagree": 0, "too_close_to_tell": 1}, "mean_difference": 0.358, "mean_absolute_difference_as_percent_of_the_mean_size": 4.7, "mean_absolute_difference_in_changes_between_members_as_percent_of_their_mean_size": 33.7}, "CCSD(T) against ωB97M-V": {"on_each_member's_sign": {"agree": 4, "disagree": 0}, "on_each_pair's_order": {"agree": 5, "disagree": 0, "too_close_to_tell": 1}, "mean_difference": 0.132, "mean_absolute_difference_as_percent_of_the_mean_size": 2.0, "mean_absolute_difference_in_changes_between_members_as_percent_of_their_mean_size": 48.8}}}, {"quantity": "the adiabatic ionisation energy, in eV", "methods_and_checks": ["Single points in PySCF, in a triple-zeta basis with diffuse functions (quadruple zeta for CCSD(T)), on ωB97X-D3(BJ) structures, with a shared spin–orbit shift and, unless the value is vertical, zero-point energy. A member may never have been made. Each ion has the lowest form that any start reached. Other isomers weren't searched for, and may lie lower. The check that follows covers only the members that are marked as within it. On 23 measured adiabatic ionisation energies of transition metals' compounds (small oxides, carbonyls, Cp compounds and three monofluorides), ωB97M-V is off by a mean of 0.22 eV (2.9%), which passes the limit of 5% that was set beforehand, as do its trends."], "members": [{"member": "Ru(N2)", "ωB97M-V": 6.81, "PBE0-D3(BJ)": 7.15, "r²SCAN-D4": 7.46, "B2GP-PLYP-D3(BJ)": 7.12, "CCSD(T)": 6.94}, {"member": "Ru(CO)(N2)", "ωB97M-V": 7.26, "PBE0-D3(BJ)": 7.53, "r²SCAN-D4": 7.8, "B2GP-PLYP-D3(BJ)": 7.57, "CCSD(T)": 7.34}, {"member": "Ru(CO)2(N2)", "note": "ωB97M-V is 0.40 eV from CCSD(T) for this value, so the main value is unsure.", "ωB97M-V": 7.01, "PBE0-D3(BJ)": 7.3, "r²SCAN-D4": 7.49, "B2GP-PLYP-D3(BJ)": 7.65, "CCSD(T)": 7.41}, {"member": "Ru(CO)3(N2)", "note": "ωB97M-V is 0.36 eV from CCSD(T) for this value, so the main value is unsure.", "ωB97M-V": 7.01, "PBE0-D3(BJ)": 7.36, "r²SCAN-D4": 7.62, "B2GP-PLYP-D3(BJ)": 7.68, "CCSD(T)": 7.37}, {"member": "Ru(CO)4(N2)", "note": "ωB97M-V lies 0.35 eV outside the other functionals' range for this value, so the main value is unsure. In smaller compounds of transition metals where it did so, CCSD(T) usually lay towards the others.", "ωB97M-V": 7.1, "PBE0-D3(BJ)": 7.45, "r²SCAN-D4": 7.69, "B2GP-PLYP-D3(BJ)": 7.7}], "agreement": {"margin": 0.05, "all methods": {"on_each_member's_sign": {"agree": 5, "disagree": 0}, "on_each_pair's_order": {"agree": 3, "disagree": 3, "too_close_to_tell": 4}}, "PBE0-D3(BJ) against ωB97M-V": {"on_each_member's_sign": {"agree": 5, "disagree": 0}, "on_each_pair's_order": {"agree": 9, "disagree": 0, "too_close_to_tell": 1}, "mean_difference": 0.32, "mean_absolute_difference_as_percent_of_the_mean_size": 4.5, "mean_absolute_difference_in_changes_between_members_as_percent_of_their_mean_size": 22.2}, "r²SCAN-D4 against ωB97M-V": {"on_each_member's_sign": {"agree": 5, "disagree": 0}, "on_each_pair's_order": {"agree": 8, "disagree": 0, "too_close_to_tell": 2}, "mean_difference": 0.574, "mean_absolute_difference_as_percent_of_the_mean_size": 8.2, "mean_absolute_difference_in_changes_between_members_as_percent_of_their_mean_size": 41.4}, "B2GP-PLYP-D3(BJ) against ωB97M-V": {"on_each_member's_sign": {"agree": 5, "disagree": 0}, "on_each_pair's_order": {"agree": 4, "disagree": 3, "too_close_to_tell": 3}, "mean_difference": 0.506, "mean_absolute_difference_as_percent_of_the_mean_size": 7.2, "mean_absolute_difference_in_changes_between_members_as_percent_of_their_mean_size": 106.1}, "CCSD(T) against ωB97M-V": {"on_each_member's_sign": {"agree": 4, "disagree": 0}, "on_each_pair's_order": {"agree": 3, "disagree": 1, "too_close_to_tell": 2}, "mean_difference": 0.243, "mean_absolute_difference_as_percent_of_the_mean_size": 3.5, "mean_absolute_difference_in_changes_between_members_as_percent_of_their_mean_size": 88.1}}}, {"quantity": "the adiabatic electron affinity, in eV", "methods_and_checks": ["Single points in PySCF, in a triple-zeta basis with diffuse functions (quadruple zeta for CCSD(T)), on ωB97X-D3(BJ) structures, with a shared spin–orbit shift and, unless the value is vertical, zero-point energy. A member may never have been made. Each ion has the lowest form that any start reached. Other isomers weren't searched for, and may lie lower. The check that follows covers only the members that are marked as within it. On 36 measured adiabatic electron affinities of transition metals' compounds (mostly oxides and carbonyls, with only two halides), ωB97M-V is off by a mean of 0.20 eV (9.8%), which passes the limit of 12% that was set beforehand, as do its trends."], "members": [{"member": "Ru(N2)", "note": "ωB97M-V is 0.47 eV from CCSD(T) for this value, so the main value is unsure. In ωB97M-V, Ru(N2)⁻ is a mixture of spins (⟨S²⟩ is 1.14, against 0.75 for a pure doublet), and no energy is corrected for that.", "ωB97M-V": 0.69, "PBE0-D3(BJ)": 0.91, "r²SCAN-D4": 1.16, "B2GP-PLYP-D3(BJ)": 0.95, "CCSD(T)": 1.16}, {"member": "Ru(CO)(N2)", "note": "ωB97M-V is 0.46 eV from CCSD(T) for this value, so the main value is unsure.", "ωB97M-V": 1.06, "PBE0-D3(BJ)": 1.24, "r²SCAN-D4": 1.44, "B2GP-PLYP-D3(BJ)": 1.6, "CCSD(T)": 1.51}, {"member": "Ru(CO)2(N2)", "ωB97M-V": 1.27, "PBE0-D3(BJ)": 1.58, "r²SCAN-D4": 1.81, "B2GP-PLYP-D3(BJ)": 1.68, "CCSD(T)": 1.49}, {"member": "Ru(CO)3(N2)", "ωB97M-V": 1.34, "PBE0-D3(BJ)": 1.63, "r²SCAN-D4": 1.86, "B2GP-PLYP-D3(BJ)": 1.66, "CCSD(T)": 1.44}, {"member": "Ru(CO)4(N2)", "note": "Ru(CO)4(N2)⁻ has 1 stretched or broken Ru–N bond (4.26 Å). Without the long bond, its pieces are C4O4Ru (Hirshfeld charge -0.99) and N2 (Hirshfeld charge -0.01). So this value isn't comparable with an intact ion's.", "ωB97M-V": 1.49, "PBE0-D3(BJ)": 1.63, "r²SCAN-D4": 1.76, "B2GP-PLYP-D3(BJ)": 1.71}], "agreement": {"margin": 0.05, "all methods": {"on_each_member's_sign": {"agree": 5, "disagree": 0}, "on_each_pair's_order": {"agree": 5, "disagree": 2, "too_close_to_tell": 3}}, "PBE0-D3(BJ) against ωB97M-V": {"on_each_member's_sign": {"agree": 5, "disagree": 0}, "on_each_pair's_order": {"agree": 7, "disagree": 0, "too_close_to_tell": 3}, "mean_difference": 0.228, "mean_absolute_difference_as_percent_of_the_mean_size": 19.5, "mean_absolute_difference_in_changes_between_members_as_percent_of_their_mean_size": 23.9}, "r²SCAN-D4 against ωB97M-V": {"on_each_member's_sign": {"agree": 5, "disagree": 0}, "on_each_pair's_order": {"agree": 7, "disagree": 1, "too_close_to_tell": 2}, "mean_difference": 0.436, "mean_absolute_difference_as_percent_of_the_mean_size": 37.3, "mean_absolute_difference_in_changes_between_members_as_percent_of_their_mean_size": 36.2}, "B2GP-PLYP-D3(BJ) against ωB97M-V": {"on_each_member's_sign": {"agree": 5, "disagree": 0}, "on_each_pair's_order": {"agree": 7, "disagree": 0, "too_close_to_tell": 3}, "mean_difference": 0.35, "mean_absolute_difference_as_percent_of_the_mean_size": 29.9, "mean_absolute_difference_in_changes_between_members_as_percent_of_their_mean_size": 42.0}, "CCSD(T) against ωB97M-V": {"on_each_member's_sign": {"agree": 4, "disagree": 0}, "on_each_pair's_order": {"agree": 3, "disagree": 1, "too_close_to_tell": 2}, "mean_difference": 0.31, "mean_absolute_difference_as_percent_of_the_mean_size": 28.4, "mean_absolute_difference_in_changes_between_members_as_percent_of_their_mean_size": 62.0}}}, {"quantity": "the peak of the total cross section for ionisation by electrons, in Å²", "methods_and_checks": ["The binary-encounter-Bethe (BEB) model, on PySCF's Hartree–Fock orbitals with its threshold moved to DFT's ionisation energy, or on G₀W₀'s levels from ωB97X-D3(BJ). Both have core potentials beyond Ne. On 1 measured peak cross section of a transition metal's compound, BEB on Hartree–Fock's levels is off by 0.30 Å² (2.0%), but that is too few to judge."], "members": [{"member": "Ru(N2)", "BEB on Hartree–Fock's levels": 10.3, "BEB on G₀W₀'s levels": 12.0}, {"member": "Ru(CO)(N2)", "BEB on Hartree–Fock's levels": 11.7, "BEB on G₀W₀'s levels": 13.7}, {"member": "Ru(CO)2(N2)", "BEB on Hartree–Fock's levels": 14.0, "BEB on G₀W₀'s levels": 16.3}, {"member": "Ru(CO)3(N2)", "BEB on Hartree–Fock's levels": 15.7, "BEB on G₀W₀'s levels": 18.5}, {"member": "Ru(CO)4(N2)", "BEB on Hartree–Fock's levels": 17.6, "BEB on G₀W₀'s levels": 20.6}], "agreement": {"BEB on G₀W₀'s levels against BEB on Hartree–Fock's levels": {"on_each_member's_sign": {"agree": 5, "disagree": 0}, "on_each_pair's_order": {"agree": 10, "disagree": 0}, "mean_difference": 2.36, "mean_absolute_difference_as_percent_of_the_mean_size": 17.0, "mean_absolute_difference_in_changes_between_members_as_percent_of_their_mean_size": 18.3}}}, {"quantity": "the mean static electronic polarisability, in Å³", "methods_and_checks": ["ωB97M-V without its VV10 term, in PySCF, with all electrons in x2c-TZVPPall and diffuse functions. The polarisability is the electronic part alone, from the dipole in small static fields. The check that follows covers only the members that are marked as within it. On 16 measured polarisabilities (of hydrides, halides, three metallocenes and OsO4), ωB97M-V is off by a mean of 0.31 Å³ (3.6%), which passes the limit of 6% that was set beforehand, as do its trends."], "members": [{"member": "Ru(N2)", "ωB97M-V": 8.52}, {"member": "Ru(CO)(N2)", "ωB97M-V": 11.6}, {"member": "Ru(CO)2(N2)", "ωB97M-V": 13.4}, {"member": "Ru(CO)3(N2)", "ωB97M-V": 15.4}, {"member": "Ru(CO)4(N2)", "ωB97M-V": 16.8}]}]}